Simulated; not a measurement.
{"formula": "Mn2Ni3P", "space_group": "R-3m", "property": "magnetocrystalline anisotropy and orbital moments", "method": {"name": "r²SCAN with spin–orbit coupling, in the projected form, by second variation, summed by tetrahedra", "program": "dft", "known_error": "On 20 ferromagnetic metals in our tests, given their measured structures and orders, it had the measured easy direction for 16 and the anisotropy constant within a factor of two for 10, but another order can reverse its sign. r²SCAN has no unique form for spins that can tilt. On 60 random magnets with small cells, in the DFT code but with smearing, older PAW data and coarser k-meshes, the spin–orbit part in its multicollinear form, which we trust less, differed from the projected form's by a median of 21%, and had the other sign for 6. In the projected form, second variation came within 10% of self-consistent runs for 56 of the 58 of those that had both."}, "notes": ["The anisotropy is for 0 K, and includes the dipolar energy. We haven't tested the orbital moments against measurements.", "The remaining notes are on the crystal's structure and ground state.", "r²SCAN can give a metal moments that are too large, or that the real one lacks, and can choose the wrong order.", "r²SCAN's large moments on Mn made several metals' volumes over 5% too large in our tests."], "values": {"anisotropy_constant_MJ_per_m3": -0.71, "anisotropy_energy_meV_per_magnetic_atom": -0.16, "easy_plane_at_right_angles_to": "c", "direction_is_clear_of_the_k_point_error": true, "orbital_moments_μB": {"spins along c": {"Mn": 0.011}, "spins along a": {"Mn": 0.011}}}, "structure": {"cell": {"a": 4.787, "c": 10.656}, "sites": [["Mn", "6c", 0, 0, 0.3759], ["Ni", "9d", 0.5, 0, 0.5], ["P", "3a", 0, 0, 0]], "relaxed_in": "r²SCAN", "starting_structure": "a calculated one from the Alexandria database"}, "ground_state": {"method": "r²SCAN", "program": "dft", "energy_above_hull_meV_per_atom": 2, "magnetic_order": "antiferromagnetic"}, "notes_on_the_results": {"notes": ["In the calculated order, spins are opposed in all of the Mn–Mn pairs at 2.64 Å and in all at 2.91 Å. The real crystal's pattern can be another.", "Spin–orbit coupling is added to the collinear state by second variation. In r²SCAN the spin moments within atomic spheres are Mn ±3.88 μB.", "The spins lie in the plane at right angles to c. Along c they cost 0.155 meV per magnetic atom more, so K = −0.71 MJ/m³, to within about 0.10 from the k-points and how they are summed.", "In meV per magnetic atom, the energy along a less that along c is made of −0.149 from spin–orbit coupling in second variation with smearing, +0.005 from removing the smearing and −0.011 from the dipolar fields between the atoms (without a sample's shape). Half the change in each element's spin–orbit energy is Mn −0.061, Ni −0.088, P +0.001. That splits what two elements cause together equally between them, and would add up to the first part if second order were exact.", "Orbital moments are means over a site's atoms, projected on orthogonalised (Löwdin) atomic orbitals, in second variation, and positive where parallel to the atom's spin.", "The dipolar part is summed over the spin density of the run without spin–orbit coupling. It leaves out each atom's field on itself, taking an atom to be all the points that lie nearest to it. With touching spheres as the atoms, it would be −0.013 meV per magnetic atom, in place of −0.011.", "In its projected form, r²SCAN sees the spin density only along the direction that is being tested, so a tilt of the spins away from that direction has no exchange field.", "The finest k-mesh has 13,824 points. The directions' energies are summed on it by tetrahedra, which have no smearing but converge more slowly with the k-mesh. The density, the spin and orbital moments and the elements' shares have a Gaussian smearing of 0.1 eV. The PAW data and the cutoff, of 528 eV, are the defaults of the DFT code."]}, "run_times": {"this_property": ["r²SCAN single point (6 atoms, 8×8×8 k-mesh, spin-polarised): 15 s on 4 vCPUs (Intel Xeon).", "NumPy and SciPy, dipolar sum over the spin density: 3 s on 4 vCPUs (Intel Xeon).", "r²SCAN single point with force-theorem magnetic anisotropy, continued from the converged state, 2 runs (6 atoms, 8×8×8 k-mesh, spin-polarised): 2.4 min (16×16×16 k-mesh for the non-self-consistent bands) and 5.6 min (24×24×24 k-mesh for the non-self-consistent bands) on 4 vCPUs (Intel Xeon).", "Together these used 33 vCPU-minutes."]}}